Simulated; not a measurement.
{"formula": "Ti4Pd2In5", "space_group": "P2/m", "property": "Bader charges", "method": {"name": "r²SCAN, with Bader's analysis of the density", "program": "our DFT code", "known_error": "In our tests on over 100 crystals, our DFT code's and VASP's mean charges of an element differed by 0.01 e in the median, and by about 0.3 e at most, in perchlorates, where our DFT code's match a calculation with all the electrons."}, "notes": ["Sites are numbered by element in the order of the structure's list, and are given only where an element's atoms differ by 0.05 e or more.", "A Bader charge is not an oxidation state: in a salt it's usually smaller, and in an alloy it also counts how the atoms share the space.", "Our own script averages the atoms' charges, and gives any maximum of the density on a bond between two like atoms of a non-metal or metalloid to those atoms.", "Electrons between the atoms, as in an electride, count as an atom's unless the density has a maximum there.", "The remaining notes are on the crystal's structure and ground state.", "r²SCAN can give a metal moments that are too large, or that the real one lacks, and can choose the wrong order."], "values": {"mean_charges_e": {"Ti": 1.2, "Pd": -1.29, "In": -0.45}, "charges_of_unlike_sites_e": {"Ti1": 1.23, "Ti2": 1.17, "In1": -0.51, "In2": -0.43, "In3": -0.43}, "mean_basin_volumes_Å3": {"Ti": 12.2, "Pd": 20.4, "In": 23.9}}, "structure": {"cell": {"a": 7.429, "b": 3.054, "c": 9.258, "beta": 94.67}, "sites": [["Ti", "2m", 0.2781, 0, 0.5675], ["Ti", "2m", 0.3055, 0, 0.1383], ["Pd", "2n", 0.4218, 0.5, 0.3631], ["In", "1b", 0, 0.5, 0], ["In", "2n", 0.0388, 0.5, 0.3305], ["In", "2n", 0.3459, 0.5, 0.8594]], "relaxed_in": "r²SCAN", "starting_structure": "a calculated one from the Alexandria database"}, "ground_state": {"method": "r²SCAN", "program": "our DFT code", "energy_above_hull_meV_per_atom": 29, "magnetic_order": "antiferromagnetic"}, "run_times": {"this_property": ["Our DFT code, r²SCAN single point with Bader charges (11 atoms, 400 k-points, spin-polarised): 2.0 min on 16 vCPUs (AMD EPYC)."]}}